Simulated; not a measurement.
{"material": "amorphous As₁₀Te₉₀", "family": "selector and phase-change alloys", "design": {"base": "Te", "second": "As", "second_percent": 10, "third": null, "third_percent": 0, "fourth": null, "fourth_percent": 0}, "nominal_atomic_percent": {"As": 10.0, "Te": 90.0}, "method": "One cell of this glass, which learned potentials quenched from the melt and DFT then relaxed. One cell's values scatter about the glass's. The melts were cooled under a load, which was chosen to bring six trial glasses near their measured densities. So fast a quench leaves more disorder than a real glass has, and the composition may really crystallise or unmix. VASP then calculated the cells in r²SCAN+rVV10 at one k-point, without spin. A cell counts as relaxed if no force is over 0.15 eV/Å. A learned potential proposes how the ions follow a strain or a field, and directions in which it slides are pinned. That can leave one cell's modulus a fifth too high. The moduli are Voigt's averages, an upper bound. Neighbours are counted within 0.4 Å of the sum of their covalent radii but not across four-membered rings, and their means are over the atoms. The mean bond length averages each kind of bond's median. The formation energy is from the elements' crystals and molecules, whose runs had their own cutoff and k-meshes, with no correction. The electrons' responses are plain r²SCAN's. The spectrum is of independent electrons on a finer mesh, with the empty bands raised by HSE06's shift. Tauc's line is fitted where α is 100,000 to 400,000 per cm. The index is at 1550 nm, from that spectrum alone. The index leaves out the defects' absorption, below the Tauc gap or under 0.25 eV in r²SCAN. A nearly gapless cell's index can be a fifth from the others'.", "check_against_measurements": {"summary": "Against measurements on chalcogenide films and glasses, this method's mean error, and its root-mean-square error in a change, were: density 3% low and 4% (32 cases, and 1 with no value); Young's modulus 14% low and 20% (32 cases); index 7% high and 11% (18 cases); dielectric constant κ 4% high and 24% (8 cases, and 2 with no value); Tauc gap 22% low and 29% (27 cases). Over amorphous materials of all sorts, they were 1% high and 2% for 50 bond lengths, and 1% high and 13% for 53 coordination numbers. Between like materials the Tauc gap did no better than predicting no change. There were too few cases to judge dielectric constant κ. No formation energy or thermal conductivity was compared.", "properties": {"density": {"bar": "met", "least_change_taken_as_resolved": "10%"}, "Young's modulus": {"bar": "missed, with an error in a change of 20%, against a bar of 13% and 44% for predicting no change", "least_change_taken_as_resolved": "22%"}, "refractive index": {"bar": "missed, with an error in a change of 11%, against a bar of 3.5% and 22% for predicting no change", "least_change_taken_as_resolved": "13%"}, "mean bond length": {"bar": "missed, with an error in a change of 2.7% among films, against a bar of 2% and 22% for predicting no change", "least_change_taken_as_resolved": "4%"}, "mean coordination number": {"bar": "missed, with an error in a change of 13% (15% among films), against a bar of 10% and 69% for predicting no change", "least_change_taken_as_resolved": "17%"}}, "failed": {"Tauc gap, between like materials": "an error in a change of 29%, against a bar of 9% and 24% for predicting no change"}}, "atoms_in_the_cell": {"As": 10, "Te": 90}, "density_g_per_cm3": 5.638, "youngs_modulus_gpa": 18.536, "mean_coordination": 2.24, "mean_bond_length_angstrom": 2.791, "formation_energy_ev_per_atom": 0.126, "bulk_modulus_gpa": 13.842, "shear_modulus_gpa": 7.259, "failures": [], "structure_from_the_learned_potential": {"cubic_cell_side_angstrom": 15.145, "positions_angstrom": {"As": [[9.948, 6.466, 6.8], [8.996, 2.749, 1.821], [1.733, 5.871, 8.008], [4.312, 2.084, 5.125], [9.034, 12.527, 0.079], [8.705, 1.121, 5.807], [7.444, 0.49, 3.753], [3.998, 15.104, 1.688], [0.517, 14.952, 10.16], [3.134, 2.802, 14.831]], "Te": [[1.296, 6.073, 5.44], [0.137, 11.5, 7.766], [2.357, 3.352, 2.147], [9.736, 5.275, 11.156], [8.56, 13.061, 7.358], [6.715, 10.657, 10.002], [6.941, 11.934, 5.31], [12.542, 13.717, 8.5], [5.625, 2.767, 7.253], [8.492, 15.039, 14.813], [9.924, 4.508, 3.507], [14.751, 0.235, 3.52], [4.221, 11.189, 6.9], [4.414, 11.274, 2.701], [4.951, 4.321, 2.934], [14.233, 5.988, 2.417], [1.091, 8.239, 9.03], [6.482, 13.563, 9.103], [7.48, 14.589, 12.216], [7.87, 3.642, 5.373], [1.046, 7.411, 11.762], [7.06, 7.798, 3.441], [14.51, 8.083, 5.642], [7.426, 10.036, 1.858], [12.062, 7.536, 3.455], [12.078, 13.176, 5.602], [8.373, 8.569, 7.02], [1.552, 9.893, 5.892], [5.508, 1.765, 0.272], [15.048, 1.666, 1.015], [12.962, 3.558, 2.208], [7.663, 8.962, 14.272], [1.773, 8.825, 0.402], [0.013, 2.639, 4.835], [12.977, 4.969, 6.702], [10.225, 9.353, 9.694], [5.304, 14.742, 5.037], [11.531, 12.678, 14.332], [2.11, 2.054, 6.589], [4.683, 8.367, 4.898], [2.603, 1.363, 10.239], [12.319, 10.492, 6.521], [12.34, 4.025, 14.342], [11.105, 2.782, 8.101], [14.768, 0.072, 12.641], [4.694, 14.912, 13.065], [5.034, 12.991, 0.497], [5.319, 6.509, 1.218], [14.573, 12.409, 12.546], [11.044, 13.111, 11.658], [11.896, 7.124, 8.349], [6.658, 4.764, 13.472], [4.31, 5.014, 9.946], [10.242, 7.008, 1.39], [8.798, 4.615, 8.471], [9.468, 1.066, 9.71], [13.789, 1.046, 8.638], [11.319, 0.89, 11.734], [10.879, 9.236, 14.928], [9.491, 3.647, 14.579], [7.973, 8.215, 11.156], [5.123, 5.823, 6.108], [6.357, 6.679, 8.489], [13.946, 10.552, 2.496], [14.781, 4.467, 8.834], [4.306, 7.873, 11.934], [7.677, 11.66, 13.127], [3.483, 12.975, 11.321], [13.335, 7.499, 12.324], [4.076, 9.626, 9.596], [6.039, 3.296, 11.2], [1.81, 3.893, 11.142], [2.028, 11.534, 13.122], [15.134, 3.337, 13.498], [3.879, 5.314, 14.102], [11.165, 1.218, 4.869], [4.344, 9.272, 14.399], [13.647, 9.112, 15.005], [8.47, 13.269, 3.363], [10.791, 0.739, 2.103], [0.457, 12.532, 1.307], [2.068, 15.038, 14.982], [10.101, 9.69, 4.995], [12.522, 9.929, 11.212], [1.048, 6.243, 14.694], [11.601, 12.028, 2.764], [2.229, 12.912, 3.391], [3.547, 13.778, 7.726], [12.082, 3.828, 11.418], [0.911, 13.962, 6.788]]}}, "structure_relaxed_by_dft": {"cubic_cell_side_angstrom": 15.331, "positions_angstrom": {"As": [[10.065, 6.52, 6.634], [8.892, 2.838, 1.602], [1.925, 5.342, 8.185], [4.314, 2.17, 5.314], [9.127, 12.583, 0.234], [8.666, 1.374, 5.746], [7.522, 0.569, 3.691], [3.694, 0.075, 1.799], [0.353, 15.266, 10.491], [3.153, 2.906, 15.191]], "Te": [[1.373, 5.756, 5.647], [0.477, 11.134, 8.106], [2.207, 3.436, 2.275], [9.971, 5.551, 11.022], [8.643, 13.384, 7.422], [7.014, 11.156, 10.362], [7.176, 12.196, 5.353], [12.569, 14.004, 8.561], [5.551, 3.035, 7.445], [8.345, 15.042, 15.16], [9.676, 4.644, 3.314], [14.532, 0.223, 3.529], [4.484, 11.248, 7.112], [3.891, 11.591, 3.094], [4.648, 4.507, 3.255], [14.577, 5.873, 2.65], [1.858, 7.878, 9.009], [6.685, 13.873, 9.295], [7.27, 14.584, 12.632], [7.746, 3.85, 5.243], [1.641, 7.624, 11.809], [6.922, 7.828, 3.857], [14.852, 7.835, 5.885], [7.604, 10.104, 2.358], [12.409, 7.566, 3.421], [12.703, 13.393, 5.816], [8.6, 8.675, 6.876], [1.518, 9.785, 5.808], [5.389, 1.737, 0.509], [15.193, 1.507, 1.019], [13.026, 3.778, 1.86], [8.05, 9.096, 15.095], [2.548, 8.989, 1.104], [15.324, 2.444, 4.994], [13.143, 4.948, 6.774], [10.214, 9.49, 9.241], [5.418, 15.067, 5.12], [11.403, 12.651, 14.127], [2.06, 1.63, 6.612], [4.49, 8.525, 5.153], [2.305, 1.691, 10.542], [12.69, 10.677, 6.562], [12.761, 4.186, 14.326], [11.126, 2.82, 8.022], [14.414, 15.277, 12.805], [4.468, 15.223, 12.441], [5.083, 13.27, 1.173], [5.465, 6.491, 1.421], [14.094, 12.596, 11.975], [10.423, 13.342, 11.681], [11.984, 7.332, 8.201], [7.114, 4.556, 14.024], [4.954, 5.373, 10.651], [10.695, 7.078, 1.293], [8.905, 4.748, 8.428], [9.509, 0.994, 9.583], [13.914, 1.066, 8.775], [11.16, 0.922, 11.769], [11.301, 9.138, 14.823], [9.739, 3.559, 14.506], [8.426, 8.452, 11.133], [5.069, 5.93, 6.538], [6.576, 6.884, 8.827], [14.471, 10.182, 2.165], [14.826, 4.58, 9.04], [4.598, 8.304, 12.672], [7.494, 11.552, 13.762], [3.217, 12.994, 11.347], [13.882, 7.55, 11.985], [4.572, 9.977, 9.6], [6.326, 3.231, 11.666], [1.688, 4.312, 11.482], [1.302, 11.641, 12.945], [15.315, 3.139, 13.525], [3.949, 5.379, 14.527], [11.122, 1.561, 4.862], [3.841, 10.392, 14.325], [14.121, 8.868, 14.58], [8.807, 13.594, 3.561], [10.731, 0.903, 2.125], [0.357, 12.546, 1.114], [1.855, 15.146, 15.183], [10.721, 10.303, 4.524], [13.231, 9.735, 10.492], [1.428, 6.867, 15.047], [12.248, 11.794, 2.719], [1.615, 13.247, 3.472], [3.746, 13.869, 8.022], [12.079, 3.747, 11.269], [1.061, 13.645, 7.197]]}}, "run_times": ["melt and quench on a learned NEP in LAMMPS, and an anneal on PET-MAD-S 1.6, 6 runs (100 atoms): 594 to 821 s each on 4 vCPUs (Intel Xeon).", "r²SCAN+rVV10 relaxation in VASP, 5 runs (100 atoms): 891 to 3,863 s each on 16 vCPUs (AMD EPYC, Intel Xeon).", "a step, with no result, 3 runs: 58 to 136 s each on 16 vCPUs (AMD EPYC, Intel Xeon).", "r²SCAN+rVV10 elastic constants in VASP, 5 runs (100 atoms): 1,072 to 2,353 s each on 16 vCPUs (AMD EPYC, Intel Xeon).", "HSE06 levels in VASP, 3 runs (100 atoms): 235 to 331 s each on 16 vCPUs (Intel Xeon).", "r²SCAN optical spectrum in VASP, 3 runs (100 atoms): 438 to 918 s each on 16 vCPUs (AMD EPYC, Intel Xeon)."]}